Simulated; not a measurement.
{"formula": "CaSn2As2", "space_group": "R-3m", "property": "plasma frequency and Fermi velocity", "method": {"name": "r²SCAN+rVV10", "program": "The DFT code and BoltzTraP2 26.3.1", "known_error": "In our tests on 28 metals, its plasma frequencies missed the measured ones by 13% in the median and were mostly too high, most of all in the magnets Fe and FeSn, at 1.7 and 2.6 times the measured."}, "notes": ["BoltzTraP2 interpolated the bands from 512 irreducible k-points. The sums over the Fermi surface are at 300 K, without spin–orbit coupling. The plasma frequency is Drude's, unscreened. All electrons are taken to have one mean free path λ, which isn't calculated. Correlations that make electrons heavier are left out."], "caution": "Some of these results are doubtful; see the notes after them.", "values": {"plasma_frequency_eV": 0.96, "rms_fermi_velocity_1e5_m_per_s": 3.78, "resistivity_times_mean_free_path_1e-16_ohm_m2": 215, "lowest_plasma_frequency_eV": 0.8, "highest_plasma_frequency_eV": 1.03, "resistivity_times_mean_free_path_along_best_axis_1e-16_ohm_m2": 194, "resistivity_times_mean_free_path_along_worst_axis_1e-16_ohm_m2": 274}, "structure": {"cell": {"a": 4.156, "c": 26.005}, "sites": [["Ca", "3a", 0, 0, 0], ["Sn", "6c", 0, 0, 0.2102], ["As", "6c", 0, 0, 0.403]], "relaxed_in": "r²SCAN+rVV10", "starting_structure": "a calculated one, made by putting other elements into a structure from the Materials Project or the Crystallography Open Database and relaxing it with the learned potential PET-OMat"}, "ground_state": {"method": "r²SCAN+rVV10", "program": "dft", "energy_above_hull_meV_per_atom": 0, "magnetic_order": "none"}, "notes_on_the_results": {"notes": ["The plasma frequency is 1.03 eV in the ab plane and 0.80 along c, with a root mean square of 0.96. On their own k-mesh, these sums have 0.063 states per eV and atom at the Fermi level.", "The resistivity times λ is 194 × 10⁻¹⁶ Ω m² in the ab plane and 274 along c, with a harmonic mean of 215.", "In this method it has few carriers, whose number rests on a slight overlap of the bands, so these figures are only rough."]}, "run_times": {"this_property": ["r²SCAN+rVV10 single point with band energies (5 atoms, 432 k-points, bands at 80 k-points): 12 s on 4 vCPUs (AMD EPYC).", "r²SCAN+rVV10 single point with band energies, 4 runs (5 atoms, 432 k-points): from 9 s (bands at 198 k-points) to 11 s (bands at 512 k-points) on 16 vCPUs (AMD EPYC), summing to 38 s.", "BoltzTraP2, band interpolation and Boltzmann transport, 3 runs (5 atoms, 2 bands): from 3 s (80 irreducible k-points) to 4 s (512 irreducible k-points) on 4 vCPUs, summing to 10 s.", "Together these used 12 vCPU-minutes."]}}